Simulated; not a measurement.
{"series": "Ions by the loss of O from MO2(NH2), in the gas", "what_changes": "the central atom, M", "about": "These values are gathered from the members' own records, and the series may have further members that aren't given here. A pair of members is compared in the methods that have both. The methods disagree on it if two put it in opposite orders, each by more than any stated margin, and it's otherwise too close to tell if one is within that margin. Signs are counted likewise. A percentage is null where the mean size is within the margin. Agreement between methods doesn't show that they're right.", "quantities": [{"quantity": "the threshold at 0 K of dissociative attachment, with the electron on what is lost, in eV", "methods_and_checks": ["A threshold is the least energy that an electron has to bring for the parts at rest, with no barrier or resonance calculated, and a negative one means that the step gives out energy. Single points in PySCF, in a triple-zeta basis with diffuse functions (quadruple zeta for CCSD(T)), on ωB97X-D3(BJ) structures, with a shared spin–orbit shift and, unless the value is vertical, zero-point energy. A member may never have been made. Each ion has the lowest form that any start reached. Other isomers weren't searched for, and may lie lower. Thresholds of attachment aren't checked against measurements."], "members": [{"member": "e⁻ + MoO2(NH2) → MoO(NH2) + O⁻", "ωB97M-V": 4.96, "PBE0-D3(BJ)": 5.01, "r²SCAN-D4": 5.3, "B2GP-PLYP-D3(BJ)": 5.43, "CCSD(T)": 5.29}, {"member": "e⁻ + WO2(NH2) → WO(NH2) + O⁻", "ωB97M-V": 5.92, "PBE0-D3(BJ)": 5.95, "r²SCAN-D4": 6.2, "B2GP-PLYP-D3(BJ)": 6.3, "CCSD(T)": 6.11}, {"member": "e⁻ + ReO2(NH2) → ReO(NH2) + O⁻", "ωB97M-V": 5.58, "PBE0-D3(BJ)": 5.73, "r²SCAN-D4": 5.98, "B2GP-PLYP-D3(BJ)": 6.08, "CCSD(T)": 5.9}], "agreement": {"margin": 0.05, "all methods": {"on_each_member's_sign": {"agree": 3, "disagree": 0}, "on_each_pair's_order": {"agree": 3, "disagree": 0}}, "PBE0-D3(BJ) against ωB97M-V": {"on_each_member's_sign": {"agree": 3, "disagree": 0}, "on_each_pair's_order": {"agree": 3, "disagree": 0}, "mean_difference": 0.0767, "mean_absolute_difference_as_percent_of_the_mean_size": 1.4, "mean_absolute_difference_in_changes_between_members_as_percent_of_their_mean_size": 12.5}, "r²SCAN-D4 against ωB97M-V": {"on_each_member's_sign": {"agree": 3, "disagree": 0}, "on_each_pair's_order": {"agree": 3, "disagree": 0}, "mean_difference": 0.34, "mean_absolute_difference_as_percent_of_the_mean_size": 6.2, "mean_absolute_difference_in_changes_between_members_as_percent_of_their_mean_size": 12.5}, "B2GP-PLYP-D3(BJ) against ωB97M-V": {"on_each_member's_sign": {"agree": 3, "disagree": 0}, "on_each_pair's_order": {"agree": 3, "disagree": 0}, "mean_difference": 0.45, "mean_absolute_difference_as_percent_of_the_mean_size": 8.2, "mean_absolute_difference_in_changes_between_members_as_percent_of_their_mean_size": 12.5}, "CCSD(T) against ωB97M-V": {"on_each_member's_sign": {"agree": 3, "disagree": 0}, "on_each_pair's_order": {"agree": 3, "disagree": 0}, "mean_difference": 0.28, "mean_absolute_difference_as_percent_of_the_mean_size": 5.1, "mean_absolute_difference_in_changes_between_members_as_percent_of_their_mean_size": 14.6}}}, {"quantity": "the threshold at 0 K of dissociative ionisation, in eV", "methods_and_checks": ["A threshold is the least energy that an electron has to bring for the parts at rest, with no barrier or resonance calculated, and a negative one means that the step gives out energy. Single points in PySCF, in a triple-zeta basis with diffuse functions (quadruple zeta for CCSD(T)), on ωB97X-D3(BJ) structures, with a shared spin–orbit shift and, unless the value is vertical, zero-point energy. A member may never have been made. Each ion has the lowest form that any start reached. Other isomers weren't searched for, and may lie lower. The check that follows covers only the members that are marked as within it. On 16 measured thresholds of dissociative ionisation (of halomethanes, three hydrides and three carbonyls), ωB97M-V is off by a mean of 0.25 eV (2.1%), which passes the limit of 3% that was set beforehand, as do its trends."], "members": [{"member": "e⁻ + MoO2(NH2) → MoO(NH2)⁺ + O + 2 e⁻", "note": "ωB97M-V is 0.38 eV from CCSD(T) for this value, so the main value is unsure. CCSD(T) is unsure, since its triples move it by 0.63 eV for this value.", "ωB97M-V": 13.97, "PBE0-D3(BJ)": 14.02, "r²SCAN-D4": 14.51, "B2GP-PLYP-D3(BJ)": 14.33, "CCSD(T)": 14.35}, {"member": "e⁻ + WO2(NH2) → WO(NH2)⁺ + O + 2 e⁻", "note": "The singlet of WO(NH2)⁺ lies too close to its triplet to be sure of its spin.", "ωB97M-V": 15.09, "PBE0-D3(BJ)": 14.99, "r²SCAN-D4": 15.29, "B2GP-PLYP-D3(BJ)": 15.22, "CCSD(T)": 15.17}, {"member": "e⁻ + ReO2(NH2) → ReO(NH2)⁺ + O + 2 e⁻", "note": "CCSD(T) is unsure, since its triples move it by 0.64 eV for this value.", "ωB97M-V": 15.13, "PBE0-D3(BJ)": 14.94, "r²SCAN-D4": 15.26, "B2GP-PLYP-D3(BJ)": 15.34, "CCSD(T)": 15.22}], "agreement": {"margin": 0.05, "all methods": {"on_each_member's_sign": {"agree": 3, "disagree": 0}, "on_each_pair's_order": {"agree": 2, "disagree": 0, "too_close_to_tell": 1}}, "PBE0-D3(BJ) against ωB97M-V": {"on_each_member's_sign": {"agree": 3, "disagree": 0}, "on_each_pair's_order": {"agree": 2, "disagree": 0, "too_close_to_tell": 1}, "mean_difference": -0.08, "mean_absolute_difference_as_percent_of_the_mean_size": 0.8, "mean_absolute_difference_in_changes_between_members_as_percent_of_their_mean_size": 20.7}, "r²SCAN-D4 against ωB97M-V": {"on_each_member's_sign": {"agree": 3, "disagree": 0}, "on_each_pair's_order": {"agree": 2, "disagree": 0, "too_close_to_tell": 1}, "mean_difference": 0.29, "mean_absolute_difference_as_percent_of_the_mean_size": 2.0, "mean_absolute_difference_in_changes_between_members_as_percent_of_their_mean_size": 35.3}, "B2GP-PLYP-D3(BJ) against ωB97M-V": {"on_each_member's_sign": {"agree": 3, "disagree": 0}, "on_each_pair's_order": {"agree": 2, "disagree": 0, "too_close_to_tell": 1}, "mean_difference": 0.233, "mean_absolute_difference_as_percent_of_the_mean_size": 1.6, "mean_absolute_difference_in_changes_between_members_as_percent_of_their_mean_size": 19.8}, "CCSD(T) against ωB97M-V": {"on_each_member's_sign": {"agree": 3, "disagree": 0}, "on_each_pair's_order": {"agree": 2, "disagree": 0, "too_close_to_tell": 1}, "mean_difference": 0.183, "mean_absolute_difference_as_percent_of_the_mean_size": 1.2, "mean_absolute_difference_in_changes_between_members_as_percent_of_their_mean_size": 25.9}}}, {"quantity": "the threshold at 0 K of dissociative attachment, with the electron on what remains, in eV", "methods_and_checks": ["A threshold is the least energy that an electron has to bring for the parts at rest, with no barrier or resonance calculated, and a negative one means that the step gives out energy. Single points in PySCF, in a triple-zeta basis with diffuse functions (quadruple zeta for CCSD(T)), on ωB97X-D3(BJ) structures, with a shared spin–orbit shift and, unless the value is vertical, zero-point energy. A member may never have been made. Each ion has the lowest form that any start reached. Other isomers weren't searched for, and may lie lower. Thresholds of attachment aren't checked against measurements."], "members": [{"member": "e⁻ + MoO2(NH2) → MoO(NH2)⁻ + O", "note": "In the reference determinant of B2GP-PLYP-D3(BJ), MoO(NH2)⁻ is a mixture of spins (⟨S²⟩ is 2.26, against 2.00 for a pure triplet), which makes B2GP-PLYP-D3(BJ) less sure.", "ωB97M-V": 5.49, "PBE0-D3(BJ)": 5.67, "r²SCAN-D4": 6.13, "B2GP-PLYP-D3(BJ)": 5.98, "CCSD(T)": 5.73}, {"member": "e⁻ + WO2(NH2) → WO(NH2)⁻ + O", "note": "The methods disagree on the spin of WO(NH2)⁻: the singlet is lower in r²SCAN-D4, by up to 0.02 eV. The relaxed WO(NH2)⁻ is taken as the triplet in every method.", "ωB97M-V": 6.05, "PBE0-D3(BJ)": 6.23, "r²SCAN-D4": 6.73, "B2GP-PLYP-D3(BJ)": 6.44, "CCSD(T)": 6.19}, {"member": "e⁻ + ReO2(NH2) → ReO(NH2)⁻ + O", "note": "The quartet of ReO(NH2)⁻ lies too close to its doublet to be sure of its spin.", "ωB97M-V": 5.65, "PBE0-D3(BJ)": 5.76, "r²SCAN-D4": 6.17, "B2GP-PLYP-D3(BJ)": 6.02, "CCSD(T)": 5.78}], "agreement": {"margin": 0.05, "all methods": {"on_each_member's_sign": {"agree": 3, "disagree": 0}, "on_each_pair's_order": {"agree": 2, "disagree": 0, "too_close_to_tell": 1}}, "PBE0-D3(BJ) against ωB97M-V": {"on_each_member's_sign": {"agree": 3, "disagree": 0}, "on_each_pair's_order": {"agree": 3, "disagree": 0}, "mean_difference": 0.157, "mean_absolute_difference_as_percent_of_the_mean_size": 2.7, "mean_absolute_difference_in_changes_between_members_as_percent_of_their_mean_size": 12.5}, "r²SCAN-D4 against ωB97M-V": {"on_each_member's_sign": {"agree": 3, "disagree": 0}, "on_each_pair's_order": {"agree": 2, "disagree": 0, "too_close_to_tell": 1}, "mean_difference": 0.613, "mean_absolute_difference_as_percent_of_the_mean_size": 10.7, "mean_absolute_difference_in_changes_between_members_as_percent_of_their_mean_size": 28.6}, "B2GP-PLYP-D3(BJ) against ωB97M-V": {"on_each_member's_sign": {"agree": 3, "disagree": 0}, "on_each_pair's_order": {"agree": 2, "disagree": 0, "too_close_to_tell": 1}, "mean_difference": 0.417, "mean_absolute_difference_as_percent_of_the_mean_size": 7.3, "mean_absolute_difference_in_changes_between_members_as_percent_of_their_mean_size": 21.4}, "CCSD(T) against ωB97M-V": {"on_each_member's_sign": {"agree": 3, "disagree": 0}, "on_each_pair's_order": {"agree": 2, "disagree": 0, "too_close_to_tell": 1}, "mean_difference": 0.17, "mean_absolute_difference_as_percent_of_the_mean_size": 3.0, "mean_absolute_difference_in_changes_between_members_as_percent_of_their_mean_size": 19.6}}}]}